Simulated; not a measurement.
{"formula": "Rb2NaUCl6", "space_group": "P2_1/c", "property": "Bader charges", "method": {"name": "r²SCAN+U (U = 1 eV on uranium), with Bader's analysis of the density", "program": "our DFT code", "known_error": "In our tests on over 100 crystals, our DFT code's and VASP's mean charges of an element differed by 0.01 e in the median, and by about 0.3 e at most, in perchlorates, where our DFT code's match a calculation with all the electrons."}, "notes": ["A Bader charge is not an oxidation state: in a salt it's usually smaller, and in an alloy it also counts how the atoms share the space.", "Our own script averages the atoms' charges, and gives any maximum of the density on a bond between two like atoms of a non-metal or metalloid to those atoms.", "The values leave out spin–orbit coupling.", "The remaining notes are on the crystal's structure and ground state.", "The ground state's moments on uranium are the spins alone, without the orbital moments that spin–orbit coupling brings. The real moments on uranium, and their order, may be quite different, or they may vanish.", "In our tests on UO₂, CeO₂ and CeF₃, the gap in r²SCAN+U was about 1 to 3 eV too narrow (against the measured gaps in Chen and Kaltsoyannis, J. Phys. Chem. C 126, 11426, 2022; Lukens et al., Chemical Science, 2023; and Itoh et al., Journal of Luminescence, 2009).", "With spin–orbit coupling a gap in r²SCAN+U is usually too narrow, so it needn't be nearer the real one than the gap without.", "r²SCAN+U can choose the wrong magnetic order, or give one to a crystal that really has none."], "caution": "The crystal's structure or ground state is in some doubt; see the notes after the results.", "values": {"mean_charges_e": {"Rb": 0.88, "Na": 0.89, "U": 2.12, "Cl": -0.8}, "mean_basin_volumes_Å3": {"Rb": 29.3, "Na": 9.3, "U": 21.5, "Cl": 36.8}}, "structure": {"cell": {"a": 7.491, "b": 7.789, "c": 13.038, "beta": 124.5}, "sites": [["Rb", "4e", 0.2302, 0.0622, 0.7487], ["Na", "2a", 0, 0, 0], ["U", "2d", 0.5, 0, 0.5], ["Cl", "4e", 0.1585, 0.2005, 0.4567], ["Cl", "4e", 0.2582, 0.7062, 0.4564], ["Cl", "4e", 0.3348, 0.0209, 0.2499]], "relaxed_in": "r²SCAN+U (U = 1 eV on uranium)", "starting_structure": "a calculated one from the Alexandria database"}, "ground_state": {"method": "r²SCAN+U", "program": "our DFT code", "energy_above_hull_meV_per_atom": 20, "magnetic_order": "ferromagnetic", "kind_of_order_is_decided_in_this_method": false}, "notes_on_the_results": {"notes": ["The remaining notes are on the crystal's structure and ground state.", "The magnetic order is undecided, since the lowest states are too close to rank with confidence. The spins lie 7.5 Å or more apart and hardly couple, so they would be paramagnetic at all but the lowest temperatures."]}, "run_times": {"this_property": ["Our DFT code, r²SCAN+U single point with Bader charges (20 atoms, 72 k-points, spin-polarised): 23 s on 16 vCPUs (AMD EPYC)."]}}